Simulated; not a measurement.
{"formula": "Sr2CrO4", "space_group": "I4/mmm", "property": "orbital make-up of the electronic states", "method": {"name": "r²SCAN+U (U = 1 eV on Cr), with Löwdin's projections of the states", "program": "our DFT code", "known_error": "In our tests on eleven compounds of Cr to Ni, VASP's U, which acts on other orbitals than our DFT code's, gave the d states 1 to 9 points more of the valence edge, in one made the lowest empty state another band's, and moved the d states' centre up by up to 0.4 eV and the anion's p down by up to 0.6 in the five where those were compared, while another choice of orbitals often changes a share by 10 to 60% of itself."}, "notes": ["Our DFT code projects the states on free atoms' orbitals, made orthogonal by Löwdin's method, and our own script averages over energy, so counts and shares are approximate.", "A shell's centre is the mean energy of the middle 80% of its filled states, over all its element's atoms, and its marks are the means around their 10% and 90% points. Its count includes its share of the bonds, so a formally empty shell has one too.", "What a shell has below the lowest energy that is counted, as in the 2s bands of N, O and F, is left out, so its count can be short.", "Energies are from the valence-band top, and states are counted down to −12 eV. A shell may have gaps between its marks, so its centre is a mean and needn't be a level. Weight in a distant band can pull a mark far out, and the centre too.", "The U lowers the filled states of the shell that it acts on and raises the empty ones, so these figures depend on its size.", "The shares of the highest filled and the lowest empty state are means over any states that are degenerate with them. Those within 0.3 eV can differ, since a flatter band nearby can outweigh that state.", "The rest of the states lies in shells that aren't named, such as most elements' outer s, or in no orbital, as between the atoms. Most metals' empty p shells aren't projected on, so their neighbours' counts and shares take in part of that weight.", "The empty d shell of Sr is projected on for the shares, and not for the counts.", "The d shell of Sr is wide enough to take in part of the neighbours' states, so its weight in the filled states can be too high.", "The remaining notes are on the crystal's structure and ground state.", "A real form can lie above another if it is made at high pressure or temperature. DFT can also misrank two forms, as r²SCAN puts rutile above anatase, and hcp Co above bcc.", "r²SCAN+U can choose the wrong magnetic order, or give one to a crystal that really has none."], "caution": "The crystal's structure or ground state is in some doubt; see the notes after the results.", "structure": {"cell": {"a": 3.838, "c": 12.405}, "sites": [["Sr", "4e", 0, 0, 0.3574], ["Cr", "2a", 0, 0, 0], ["O", "4c", 0, 0.5, 0], ["O", "4e", 0, 0, 0.1553]], "relaxed_in": "r²SCAN+U (U = 1 eV on Cr)", "starting_structure": "a calculated one from the Materials Project"}, "values": {"filled_shells": {"Cr 3d": {"electrons_per_atom": 4.0, "centre_eV": -3.28, "lower_mark_eV": -5.1, "upper_mark_eV": -0.3}, "O 2p": {"electrons_per_atom": 5.1, "centre_eV": -2.56, "lower_mark_eV": -4.7, "upper_mark_eV": -0.9}}, "shares_within_0.3_eV_of_the_valence_band_top_percent": {"O 2p": 49, "Cr 3d": 44, "Sr 4d": 4, "the rest": 3}, "shares_within_0.3_eV_of_the_conduction_band_bottom_percent": {"Cr 3d": 64, "O 2p": 29, "Sr 4d": 4, "the rest": 3}, "shares_of_the_highest_filled_state_percent": {"O 2p": 49, "Cr 3d": 45, "Sr 4d": 4, "the rest": 2}, "shares_of_the_lowest_empty_state_percent": {"Cr 3d": 67, "O 2p": 23, "Sr 4d": 2, "the rest": 8}}, "ground_state": {"method": "r²SCAN+U", "program": "our DFT code", "energy_above_hull_meV_per_atom": 8, "magnetic_order": "antiferromagnetic"}, "notes_on_the_results": {"notes": ["The remaining notes are on the crystal's structure and ground state.", "The crystal lies 8 meV per atom above another structure of this formula, a measured one (COD 1539958) in space group Pna2_1.", "The electrons with a U may settle in several states, and this is the lowest that a search found in this cell.", "In our tests on oxides of tetravalent or pentavalent Cr, so narrow a gap in r²SCAN with a U was typically a quarter of HSE06's. So it may be several times too narrow, though the only one that we could set against measurement was too wide."]}, "run_times": {"this_property": ["Our DFT code, r²SCAN+U single point with density of states, 2 runs (14 atoms, 6×6×6 k-mesh, 1,210-point k-mesh for the density of states, spin-polarised): 19 to 38 s each on 16 vCPUs.", "Of these, the runs added for the analysis of the shells used 10 vCPU-minutes.", "Of these, the runs added for the analysis of the band edges used 5.1 vCPU-minutes."]}}